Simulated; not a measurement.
{"material": "amorphous Ta₀.₈Sc₀.₂O₂.₃ on GaN", "family": "amorphous insulators on GaN and silicon carbide", "design": {"channel": "GaN", "host": "Ta", "guest": "Sc", "share": 0.2, "nitrogen": 0}, "what": "one cell of amorphous Ta₀.₈Sc₀.₂O₂.₃", "formula": "Sc6Ta24O69", "method": "Quenched from the melt with the learned potential PET-MAD, which also gave the vibrations, and relaxed with its cell in r²SCAN (our DFT code). The gap with vibrations is from one snapshot, so its difference from the gap at rest is noisy. A gap is at Γ. It passes over one filled level for every 20 anions, and up to as many empty ones that are spread over fewer than ten atoms. The optical permittivity is from r²SCAN in VASP.", "check_against_measurements": {"summary": "Barriers for holes were compared with 18 photoemission values from three groups, mostly of simple oxides on GaN. A change of insulator within one group's values was 0.63 eV off, against 1.03 eV for predicting no change, but among the metal oxides alone it was hardly better than predicting no change. Barriers for electrons failed the same check (1.6 eV off, no better than no change), and oxynitrides, the interface's own dipole and the other properties are unchecked.", "properties": {"barrier for holes": {"bar": "missed, with an error in a change of 0.63 eV, where 0.5 was allowed and predicting no change gives 1.03", "least_change_taken_as_resolved": "0.65 eV"}}, "failed": {"barrier for electrons": "an error in a change of 1.63 eV, against a bar of 0.50 and 1.60 for predicting no change"}}, "known_limit": "Against 12 measured cases on GaN and SiC, ten of this method's conduction edges were within about 0.8 eV, as often high as low. MgO's was about 3 eV too low, and that of an oxide of Al and Ti 1.5 eV too high. So a change in the barrier for electrons between insulators was no better than predicting none.", "caveats": ["By our own rule, a cell is partly crystallised if its cations' strongest Bragg peak is over half a perfect crystal's. Glassy ones have 0.15 to 0.4 of it, and some lie between.", "The hybrid's gaps of these glasses can miss those of real films by about 2 eV either way. Silica's is 9.9 eV against a measured 8.9 (Afanas'ev and Stesmans, 2000), and MgO's barriers on GaN are 2.3 eV for holes and 0.1 for electrons, against a measured 1.2 and 2.8 (Supardan and colleagues, 2019)."], "quench_ps": 13.8, "partly_crystallised": false, "density_g_cm3": 6.388, "optical_permittivity_zz": 3.859, "gap_ev": {"r2scan": 3.972, "hse06": 5.019, "dielectric_dependent_pbe0": 5.872, "dielectric_dependent_pbe0_with_vibrations": 5.617}, "cations": {"Sc": {"anions_around": 5.667, "median_bond_angstrom": 2.086}, "Ta": {"anions_around": 5.542, "median_bond_angstrom": 1.966}}, "largest_force_left_ev_angstrom": 0.051, "structure_from_learned_potential": {"lattice_angstrom": [[11.51, 0.0, 0.0], [0.0, 11.51, 0.0], [0.0, 0.0, 11.51]], "sites_fractional": [["Sc", 0.8853, 0.0705, 0.0818], ["O", 0.1627, 0.9743, 0.3138], ["O", 0.8736, 0.2311, 0.4766], ["O", 0.422, 0.8645, 0.9066], ["Ta", 0.5652, 0.7371, 0.3919], ["Ta", 0.5265, 0.9521, 0.1745], ["Ta", 0.1938, 0.3339, 0.6246], ["Ta", 0.104, 0.2027, 0.8962], ["O", 0.8183, 0.6126, 0.1356], ["O", 0.752, 0.1229, 0.985], ["O", 0.9712, 0.6816, 0.9731], ["Ta", 0.0664, 0.5067, 0.4461], ["O", 0.1653, 0.7678, 0.1675], ["O", 0.0712, 0.4748, 0.616], ["O", 0.3979, 0.6768, 0.2765], ["Ta", 0.8357, 0.6941, 0.5785], ["Ta", 0.4821, 0.6266, 0.1437], ["O", 0.7104, 0.7515, 0.465], ["Sc", 0.3837, 0.0456, 0.9072], ["O", 0.9949, 0.1866, 0.0096], ["O", 0.2274, 0.106, 0.9321], ["O", 0.0312, 0.0088, 0.5406], ["O", 0.0829, 0.1766, 0.3579], ["O", 0.8479, 0.404, 0.0923], ["O", 0.5135, 0.8785, 0.3346], ["Sc", 0.7517, 0.2543, 0.5958], ["O", 0.8787, 0.8779, 0.0751], ["O", 0.8901, 0.8319, 0.6207], ["Ta", 0.9433, 0.2496, 0.3376], ["Ta", 0.3602, 0.8879, 0.6173], ["Sc", 0.2267, 0.6182, 0.2257], ["O", 0.4517, 0.2075, 0.8928], ["O", 0.5024, 0.4716, 0.6854], ["O", 0.778, 0.078, 0.6744], ["Ta", 0.5922, 0.4262, 0.3955], ["Ta", 0.5793, 0.849, 0.8415], ["O", 0.7337, 0.4165, 0.3047], ["Ta", 0.193, 0.9239, 0.1665], ["O", 0.4868, 0.9928, 0.5511], ["O", 0.5297, 0.7942, 0.1073], ["Ta", 0.7019, 0.4607, 0.1449], ["O", 0.6149, 0.5681, 0.05], ["O", 0.5737, 0.0218, 0.8258], ["O", 0.4676, 0.7536, 0.5521], ["O", 0.2253, 0.5847, 0.87], ["O", 0.6431, 0.125, 0.5012], ["Ta", 0.4917, 0.3252, 0.7786], ["O", 0.325, 0.12, 0.4448], ["O", 0.5399, 0.5714, 0.4644], ["O", 0.9037, 0.6008, 0.7058], ["O", 0.6965, 0.807, 0.9355], ["O", 0.8694, 0.1624, 0.2258], ["Ta", 0.0042, 0.8402, 0.9733], ["O", 0.5087, 0.6985, 0.7896], ["O", 0.5396, 0.4827, 0.2369], ["Ta", 0.6195, 0.0415, 0.6574], ["Ta", 0.5384, 0.6223, 0.646], ["O", 0.5219, 0.0672, 0.0458], ["O", 0.0328, 0.1144, 0.7812], ["O", 0.9521, 0.9007, 0.8405], ["O", 0.6346, 0.8722, 0.6866], ["O", 0.509, 0.0913, 0.2779], ["O", 0.333, 0.5029, 0.136], ["O", 0.6942, 0.6277, 0.6527], ["O", 0.2424, 0.9172, 0.5186], ["O", 0.4238, 0.4308, 0.9009], ["Ta", 0.9496, 0.5376, 0.0587], ["O", 0.3371, 0.3161, 0.6945], ["Ta", 0.9605, 0.4539, 0.7485], ["Sc", 0.941, 0.998, 0.6903], ["O", 0.3003, 0.7624, 0.7152], ["Ta", 0.1587, 0.0608, 0.4624], ["O", 0.1788, 0.8205, 0.9352], ["Ta", 0.6139, 0.2003, 0.9819], ["O", 0.0971, 0.335, 0.7672], ["O", 0.8512, 0.3506, 0.7054], ["O", 0.5629, 0.2053, 0.6805], ["Ta", 0.2911, 0.4733, 0.976], ["O", 0.6857, 0.9401, 0.172], ["O", 0.089, 0.5352, 0.1359], ["Ta", 0.3023, 0.7372, 0.8785], ["O", 0.6377, 0.3158, 0.8598], ["O", 0.6293, 0.3139, 0.0963], ["O", 0.6304, 0.6816, 0.2537], ["O", 0.1587, 0.1882, 0.5808], ["O", 0.3492, 0.9944, 0.7345], ["O", 0.6807, 0.3911, 0.5247], ["O", 0.2013, 0.401, 0.4731], ["Sc", 0.7258, 0.7767, 0.1077], ["O", 0.07, 0.976, 0.0716], ["O", 0.9914, 0.4107, 0.3358], ["Ta", 0.4858, 0.1309, 0.4286], ["O", 0.3462, 0.9535, 0.1285], ["O", 0.1979, 0.3453, 0.968], ["O", 0.9651, 0.4639, 0.9101], ["O", 0.9374, 0.6127, 0.4765], ["O", 0.4932, 0.2967, 0.4116], ["O", 0.1599, 0.6141, 0.3809], ["O", 0.3818, 0.6572, 0.0054]]}, "structure_after_r2scan": {"lattice_angstrom": [[11.152, -0.071, -0.138], [-0.071, 11.26, 0.062], [-0.138, 0.062, 11.835]], "sites_fractional": [["Sc", 0.8827, 0.0531, 0.0886], ["O", 0.1351, 0.965, 0.3188], ["O", 0.868, 0.2446, 0.4478], ["O", 0.4239, 0.8642, 0.9111], ["Ta", 0.5607, 0.7337, 0.3806], ["Ta", 0.5367, 0.9593, 0.1732], ["Ta", 0.1825, 0.3418, 0.6396], ["Ta", 0.1042, 0.1997, 0.8973], ["O", 0.8319, 0.5979, 0.1254], ["O", 0.7637, 0.1144, 0.9769], ["O", 0.9843, 0.6692, 0.9719], ["Ta", 0.0719, 0.5248, 0.4619], ["O", 0.18, 0.756, 0.1762], ["O", 0.0225, 0.4334, 0.6039], ["O", 0.4138, 0.6672, 0.2824], ["Ta", 0.8286, 0.6962, 0.5868], ["Ta", 0.4908, 0.6243, 0.1399], ["O", 0.7019, 0.7449, 0.4746], ["Sc", 0.391, 0.0453, 0.8994], ["O", 0.998, 0.1713, 0.0077], ["O", 0.2252, 0.0902, 0.9157], ["O", 0.0065, 0.0375, 0.532], ["O", 0.0659, 0.1929, 0.3374], ["O", 0.8918, 0.3918, 0.1506], ["O", 0.521, 0.8845, 0.3307], ["Sc", 0.7665, 0.2424, 0.578], ["O", 0.8839, 0.8619, 0.0672], ["O", 0.8839, 0.8373, 0.6283], ["Ta", 0.9211, 0.2774, 0.3064], ["Ta", 0.3516, 0.8867, 0.6089], ["Sc", 0.2375, 0.6041, 0.2378], ["O", 0.4544, 0.2101, 0.9019], ["O", 0.4841, 0.4728, 0.6825], ["O", 0.763, 0.0774, 0.6706], ["Ta", 0.5994, 0.4229, 0.4022], ["Ta", 0.5772, 0.8525, 0.8368], ["O", 0.7489, 0.3944, 0.312], ["Ta", 0.193, 0.9172, 0.1825], ["O", 0.4745, 0.9948, 0.5293], ["O", 0.5303, 0.7951, 0.1105], ["Ta", 0.7186, 0.4545, 0.1567], ["O", 0.6248, 0.5693, 0.0589], ["O", 0.5915, 0.0248, 0.8356], ["O", 0.4434, 0.7514, 0.5406], ["O", 0.225, 0.5771, 0.8676], ["O", 0.6294, 0.1382, 0.5077], ["Ta", 0.4842, 0.3323, 0.7857], ["O", 0.3134, 0.1189, 0.4045], ["O", 0.5377, 0.5672, 0.4651], ["O", 0.9004, 0.5965, 0.7105], ["O", 0.6929, 0.7919, 0.9284], ["O", 0.8577, 0.1559, 0.2195], ["Ta", 0.0129, 0.8347, 0.9664], ["O", 0.4812, 0.701, 0.7786], ["O", 0.5663, 0.4809, 0.2401], ["Ta", 0.5914, 0.0496, 0.6553], ["Ta", 0.5235, 0.6255, 0.6387], ["O", 0.5261, 0.0669, 0.0437], ["O", 0.0278, 0.1298, 0.7703], ["O", 0.9589, 0.9024, 0.8381], ["O", 0.6127, 0.8743, 0.6807], ["O", 0.5327, 0.1025, 0.2695], ["O", 0.3555, 0.4962, 0.1422], ["O", 0.6829, 0.631, 0.665], ["O", 0.2254, 0.9444, 0.5312], ["O", 0.4245, 0.4345, 0.9096], ["Ta", 0.9682, 0.5215, 0.0546], ["O", 0.3177, 0.3069, 0.7282], ["Ta", 0.94, 0.4408, 0.7537], ["Sc", 0.9331, 0.0052, 0.6888], ["O", 0.2734, 0.7816, 0.716], ["Ta", 0.1337, 0.0803, 0.4448], ["O", 0.1866, 0.8141, 0.9364], ["Ta", 0.6261, 0.1978, 0.973], ["O", 0.0911, 0.3497, 0.7836], ["O", 0.8285, 0.3335, 0.7162], ["O", 0.5333, 0.206, 0.6866], ["Ta", 0.2897, 0.4739, 0.9874], ["O", 0.7013, 0.9423, 0.1607], ["O", 0.1276, 0.5235, 0.1068], ["Ta", 0.3057, 0.7304, 0.8697], ["O", 0.642, 0.3167, 0.8561], ["O", 0.6582, 0.3158, 0.0852], ["O", 0.648, 0.6884, 0.2563], ["O", 0.1679, 0.2088, 0.5562], ["O", 0.3999, 0.994, 0.7234], ["O", 0.6898, 0.3943, 0.5285], ["O", 0.225, 0.4616, 0.5355], ["Sc", 0.7293, 0.7692, 0.0983], ["O", 0.078, 0.9639, 0.0733], ["O", 0.0222, 0.4283, 0.3475], ["Ta", 0.4781, 0.1286, 0.4119], ["O", 0.3496, 0.9592, 0.1546], ["O", 0.2025, 0.3344, 0.9752], ["O", 0.9332, 0.4436, 0.919], ["O", 0.9394, 0.629, 0.4868], ["O", 0.486, 0.3016, 0.4095], ["O", 0.1698, 0.629, 0.3852], ["O", 0.3832, 0.6519, 0.0059]]}, "run_times": ["r²SCAN and HSE06 on the channel's crystal in our DFT code (4 atoms): 11 s on 16 vCPUs (Intel Xeon).", "melt, quench and vibrations of the glass with PET-MAD, 6 runs (99 atoms): 1,970 to 3,091 s each on 4 vCPUs (AMD EPYC).", "r²SCAN relaxation of the glass in our DFT code, 6 runs (99 atoms): 125 to 1,124 s each on 16 vCPUs (AMD EPYC, Intel Xeon).", "levels of the glass in our DFT code, once with HSE06 and twice with dielectric-dependent PBE0, 6 runs (99 atoms): 198 to 1,037 s each on 16 vCPUs (AMD EPYC, Intel Xeon).", "melt and quench of the insulator on the channel with PET-MAD, 10 runs (276 atoms): 581 to 1,950 s each on 16 vCPUs (AMD EPYC, Intel Xeon).", "r²SCAN relaxation of the stack in our DFT code, 10 runs (366 atoms): 359 to 1,039 s each on 16 vCPUs (AMD EPYC, Intel Xeon)."]}